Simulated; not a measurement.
{"formula": "CeAmCl6", "space_group": "P-6", "property": "refractive index and optical absorption", "method": {"name": "r²SCAN+U by independent particles, moved to HSE06's gap, without excitons, local fields, phonons or spin–orbit coupling", "program": "dft"}, "notes": ["The remaining notes are on the crystal's structure and ground state.", "Nearly all the compounds of Am from which the hull is built are copies of like elements' compounds, so a missing competing phase is likelier than usual.", "A partly filled 5f shell has several states in r²SCAN, and a calculation can end in one that is up to 0.1 eV per atom above the lowest, with another gap and another ranking of the magnetic orders. In our tests against measurement, r²SCAN bound trivalent americium too weakly, by about 0.8 eV for each Am atom, and tetravalent by 0.4. So it can make americium divalent where it really isn't.", "The ground state's moments on americium are the spins alone, without the orbital moments that spin–orbit coupling brings. In trivalent americium, the usual kind, the orbital moment cancels the spin, so americium may really have no moment.", "r²SCAN puts the filled 5f levels of americium too high and the empty ones too low, so the real gap may be much wider than r²SCAN's, as it was by 1.5 to 2 eV in our tests of three dioxides.", "The ground state's two gaps alone don't show whether spin–orbit coupling has inverted the bands.", "r²SCAN+U can choose the wrong magnetic order, or give one to a crystal that really has none."], "caution": "Some of these results are doubtful; see the notes after them.", "values": {"refractive_index_at_589_nm": null, "onset_of_direct_absorption_at_1_per_μm_eV": null}, "structure": {"cell": {"a": 7.475, "c": 4.277}, "sites": [["Ce", "1a", 0, 0, 0], ["Am", "1d", "1/3", "2/3", 0.5], ["Cl", "3j", 0.0582, 0.4216, 0], ["Cl", "3k", 0.2785, 0.2491, 0.5]], "relaxed_in": "r²SCAN+U (U = 1 eV on Ce)", "starting_structure": "a guess, made by putting other elements into another crystal's structure, with its cell estimated from like compounds, by learned potentials and a fit to DFT's volumes"}, "ground_state": {"method": "r²SCAN+U", "program": "dft", "energy_above_hull_meV_per_atom": 1, "magnetic_order": "ferromagnetic", "kind_of_order_is_decided_in_this_method": false}, "notes_on_the_results": {"notes": ["The unshifted direct gap is under 0.15 eV. The dipoles grow as one over that gap, and a shift doesn't shrink them, so the absorption near the edge can be far too high. So none of the figures in these notes is given as a value.", "Optical spectrum by independent particles, in the DFT code with r²SCAN+U, without excitons, local fields, phonons or spin–orbit coupling. Every transition is moved up by 2.18 eV, which makes the least direct gap 2.33 eV, as in HSE06. The band gap in HSE06 is 2.27 eV, and without phonons nothing is absorbed between the two.", "The transition across r²SCAN+U's least direct gap, at M, is forbidden or nearly so: its Kane energy 2|p|²/m is under 0.01 eV. No transition at that point up to 3.0 eV higher has a mean Kane energy of 1 eV. But absorption is strong just above that gap, from transitions at other k-points, so this one doesn't describe the edge, which is given no Kane energy.", "Averaged over polarisations, absorption reaches 1 per μm (10⁴ cm⁻¹) at 2.33 eV, which is 0.06 eV above the band gap of 2.27 eV, and 10 per μm at 2.33 eV. At 589 nm (2.10 eV) there is none.", "Up to 9 eV, the mean ε₂, smoothed by 0.1 eV, has peaks of 1.2 at 2.9 eV, 0.35 at 4.0 eV and 0.39 at 4.8 eV.", "With the ions held, the mean permittivity is 3.74 in the static limit, for a long-wave index of 1.93 and a birefringence of 0.088. At 589 nm the mean refractive index is 2.22 (2.24 across c and 2.19 along c), with a birefringence of 0.342. The mean index doesn't rise from 656 nm to 486, where it is 2.07 and 1.79, so it has no Abbe number.", "Sunlight (AM1.5G) offers 9.5 mA/cm² above the band gap of 2.27 eV, of which a film 500 nm thick on a mirror, with no reflection at its front, absorbs 3.3 by direct transitions. With only the radiative loss of a perfect absorber with that gap, the film's efficiency would be 5.9%.", "The shift exceeds the gap that it corrects, so the strength of the absorption near the edge is uncertain. In a magnet one shift for all transitions is crude, and those within an ion's own shell, which colour many such crystals, are missing. Its magnetic order, with its orbitals, has less symmetry than the given structure, and so adds to any difference between polarisations. Domains, or warmth, would average that part out. With Am, spin–orbit coupling could lower the edge by anything from almost nothing to about 1.2 eV, and no value from this spectrum is corrected for that. If p, d or f levels of Am form a band edge, spin–orbit coupling mixes them, which can brighten a weak or forbidden transition, though not one that parity forbids. r²SCAN+U misplaces the f levels of Ce and Am, so the transitions from or to them are unreliable.", "The order of its spins splits polarisations that the given structure makes alike, so the spread of the onsets is unsure, and the birefringence may owe something to that order.", "The remaining notes are on the crystal's structure and ground state.", "The magnetic order is undecided, since the lowest states are too close to rank with confidence.", "An order of the f orbitals strains the crystal by up to 0.4% and shifts atoms by up to 0.03 Å, which is averaged out in the structure that is given."], "on_the_method": {"known_error": "Our tests don't cover a spectrum that fails its checks."}}, "run_times": {"this_property": ["HSE06 single point with band energies, 2 runs (8 atoms, 45 k-points, bands at 9 k-points, spin-polarised): 5.5 to 17 min each on 16 vCPUs (Intel Xeon).", "PBEsol+U single point, 2 runs (8 atoms, 12 k-points, spin-polarised): 38 s to 3.9 min each on 4 vCPUs (Intel Xeon).", "PBEsol+U search for the lowest filling of the orbitals (8 atoms, 12 k-points, spin-polarised, light settings): 3.7 min on 4 vCPUs (Intel Xeon).", "r²SCAN+U single point with independent-particle optics, with its SCF unconverged (8 atoms, 504 k-points, 62 empty bands, spin-polarised): 12 min on 16 vCPUs (Intel Xeon).", "r²SCAN+U single point with independent-particle optics, 2 runs (8 atoms, 504 k-points, spin-polarised): 18 min (1 k-point for the optics, 35 empty bands) and 29 min (62 empty bands, k·p interpolation between the k-points) on 16 vCPUs (Intel Xeon).", "Together these used 22 vCPU-hours."]}}